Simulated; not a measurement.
{"formula": "Hf3Sn", "space_group": "Pm-3m", "property": "relaxed structure and formation energy", "method": {"name": "r²SCAN", "program": "dft", "known_error": "On alloys and other crystals with few anions or none in our tests, it missed measured formation enthalpies by 0.05 eV per atom and volumes by 1.5% on average. Its competing phases and elements may have used any of our builds. Put on one zero, their energies agreed within 0.13 meV per atom in nine of ten, but about one magnetic run in fifty ended in another state."}, "notes": ["A learned potential took the relaxation's first steps, and DFT finished it. No distortion of lower symmetry was looked for, except any that an order of spins or orbitals brings, so the crystal may be unstable against one.", "The values with spin–orbit coupling rest on a further run, with no atom moved. All the others leave it out.", "The hull is built from a list of measured and predicted phases of these elements, in the same method. Most of those were relaxed by a learned potential and then loosely by DFT, which in a few left the potential's cell as it was.", "In our tests the cohesive energies of 22 transition metals missed by 0.4 eV per atom on average, and a compound carries its elements' errors in proportion.", "The states at the Fermi level are averaged over about 0.1 eV.", "The formation energy is relative to hcp Hf and grey Sn.", "The relaxed crystal is itself among the listed phases, one from the Materials Project.", "r²SCAN puts grey tin, the reference for Sn, about 0.1 eV per atom too far below white tin, the metal (against the real difference in Mehl et al., arXiv:2010.07168). So a metal's formation energy can be about 0.1 eV too high for each Sn atom, as our fit to measured intermetallics also finds, with a wide scatter. That changes its energy above the hull only where elemental Sn is a competing phase."], "values": {"formation_energy_eV_per_atom": -0.266, "energy_above_hull_meV_per_atom": 23, "cohesive_energy_eV_per_atom": 5.85, "band_gap_eV": 0.0, "states_at_fermi_level_per_eV_per_atom": 0.63, "unenhanced_sommerfeld_coefficient_mJ_per_K2_per_mol_of_atoms": 1.49, "density_g_per_cm3": 12.61, "volume_Å3_per_atom": 21.53, "magnetic_order": "none", "formation_energy_with_spin_orbit_eV_per_atom": -0.266, "band_gap_with_spin_orbit_eV": 0.0, "states_at_fermi_level_with_spin_orbit_per_eV_per_atom": 0.63, "dimensions_of_bonding": 3, "is_polar": false, "nearest_neighbours_Å": {"Hf–Hf": 3.12, "Hf–Sn": 3.12}, "neighbours": {"Hf": "8 Hf at 3.12 Å and 4 Sn at 3.12 Å [cuboctahedron]", "Sn": "12 Hf at 3.12 Å [cuboctahedron]"}, "lowest_mixture_of_other_formulas": [{"formula": "Hf5Sn3", "space_group": "P6_3/mcm", "share_of_atoms": 0.667, "formation_energy_eV_per_atom": -0.433, "structure_is_from": "the Materials Project"}, {"formula": "Hf", "share_of_atoms": 0.333}], "energy_above_that_mixture_meV_per_atom": 23}, "structure": {"cell": {"a": 4.416}, "sites": [["Hf", "3c", 0, 0.5, 0.5], ["Sn", "1a", 0, 0, 0]], "relaxed_in": "r²SCAN", "before_relaxation": {"source": "a calculated one from the Materials Project", "space_group": "Pm-3m", "cell": {"a": 4.412}, "sites": [["Hf", "3c", 0, 0.5, 0.5], ["Sn", "1a", 0, 0, 0]]}}, "notes_on_the_results": {"notes": ["Another structure of this formula, one from the Materials Project in space group I4/mmm, lies 8 meV per atom below the crystal. That structure has a formation energy of −0.274 eV per atom and 21.8 Å³ per atom, and is listed with 4 atoms in its primitive cell. On its own mesh of k-points, that structure's gap is zero in r²SCAN.", "No lower state came from starting with parallel or opposed spins."]}, "run_times": {"relaxation_and_ground_state": ["The learned potential PET-MAD, first guess at the structure, which DFT may not use (4 atoms): 9 s on 4 vCPUs (AMD EPYC).", "r²SCAN single point, 10 runs: from 4 s (4 atoms, 432 k-points, light settings) to 17 s (8 atoms, 216 k-points, spin-polarised, light settings) on 4 vCPUs (AMD EPYC), summing to 96 s.", "r²SCAN relaxation, 2 runs (4 atoms): 8 s (500 k-points, 5 steps) and 13 s (2,916 k-points, 4 steps) on 4 vCPUs (AMD EPYC).", "r²SCAN single point with band energies (4 atoms, 500 k-points, bands at 118 k-points): 8 s on 4 vCPUs (AMD EPYC).", "r²SCAN single point with density of states (4 atoms, 1,458 k-points): 11 s on 4 vCPUs (AMD EPYC).", "r²SCAN+SOC single point with density of states (4 atoms, 1,458 k-points): 12 s on 16 vCPUs (AMD EPYC).", "Together these used 13 vCPU-minutes."]}}